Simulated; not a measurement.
{"formula": "Na5Tm4Si4O16F", "space_group": "I-4", "property": "lattice thermal conductivity", "of": {"temperature_K": 600}, "method": {"name": "the phonons' Boltzmann equation with three-phonon, four-phonon and isotope scattering, and wave-like tunnelling between branches, on forces from r²SCAN", "program": "Our DFT code, phono3py 4.13 and FourPhonon 1.3, with our own scripts for the force constants", "known_error": "In our tests near 300 K, some in PBEsol, crystals that were too anharmonic for this method or had imaginary modes came out at 0.3 to 4 times the measured value."}, "notes": ["The crystal is taken as perfectly ordered, and any mixing of its elements on one kind of site, as in a solid solution, would usually lower the conductivity, and greatly if their masses differ widely.", "An element's sites are numbered in the order in which the structure lists them.", "Wavevectors q are in the reciprocal axes of the conventional cell.", "Our tests of these vibrations against measurement had no crystal with a partly filled 4f shell in the core.", "The remaining notes are on the crystal's structure and ground state.", "Tm is calculated as trivalent, with its 4f electrons held in the core, so their moment and levels are left out. Its PAW file is pslibrary's, regenerated with an added f projector that was set by agreement with VASP.", "Tm's empty 4f level may really lie below the conduction band, and narrow the gap.", "The gap in r²SCAN is usually too narrow, unless a real 4f level lies inside it."], "caution": "Some of these results are doubtful; see the notes after them.", "structure": {"cell": {"a": 11.402, "c": 5.354}, "sites": [["Na", "2a", 0, 0, 0], ["Na", "8g", 0.0894, 0.3949, 0.4917], ["Tm", "8g", 0.115, 0.8187, 0.4755], ["Si", "8g", 0.1045, 0.2468, 0.9883], ["O", "8g", 0.0329, 0.205, 0.7405], ["O", "8g", 0.0489, 0.1851, 0.2347], ["O", "8g", 0.1112, 0.3886, 0.0151], ["O", "8g", 0.204, 0.7617, 0.0724], ["F", "2b", 0, 0, 0.5]], "relaxed_in": "r²SCAN", "starting_structure": "a calculated one from the Materials Project"}, "values": {"conductivity_W_per_m_K": null}, "ground_state": {"method": "r²SCAN", "program": "our DFT code", "energy_above_hull_meV_per_atom": 7, "magnetic_order_without_4f_moments": "none"}, "notes_on_the_results": {"notes": ["The conductivity isn't settled, since at 600 K the calculated widths of its phonons are on average 8.1% of their frequencies, and we trust this perturbation theory only up to 8%. Without four-phonon scattering, whose calculated rates are unsure once they are so high, the mean width would be 4.5%. The fitted force constants give no imaginary phonon.", "The solution itself came to 1.31 W/(m K), as a mean over directions. That and the figures below may be far off, and count as no values. In our tests, crystals that were too anharmonic mostly came out at 0.4 to 0.9 times their measured conductivities, but CuI at 4 times. The force constants were fitted to the forces in 70 randomly displaced supercells, with Born charges found by perturbation theory in our DFT code with r²SCAN.", "By direction, the solution came to 1.22 W/(m K) in the plane of a and b, and 1.49 along c.", "The heat capacity is 3.23 MJ/(m³ K). In displacements as large as classical thermal motion's, the cubic forces are 20% of the harmonic ones. The strongest bonds set that figure, which says little of a loosely held atom. Over all the modes, most of which carry little heat, the phonons' widths are on average 8.1% of their frequencies, and would be 4.5% without four-phonon scattering. Four-phonon collisions make 26% of the scattering of those that carry the heat.", "Half of the heat is carried by phonons below 53 cm⁻¹, and nine tenths below 249, in a spectrum that reaches 1042 and whose widest gap runs from 579 to 867. Half is carried by free paths of over 8.4 nm, in modes that hold 0.38% of the heat capacity. Half is carried by phonons that are faster than 2.9 km/s, and half by those that live longer than 2.4 ps. These medians follow whichever modes still carry the heat, so more scattering can raise them.", "By frequency, in steps of 50 cm⁻¹ from zero, the shares of the heat are 44, 38, 2, 2, 3, 3, 2, 0 and 1%, with 4% above 450. By branch, counted from the lowest at each wavevector, the first 6 carry 25, 32, 22, 1, 1 and 0%, and the other 84 together 18%.", "These are the 8 modes with the largest shares of the heat on this mesh of 162 wavevectors, each with its number of equivalent wavevectors, its frequency, speed and lifetime, and their joint share: branch 3 at q = (0, 0, 1/9), ×2, 44 cm⁻¹, 6.0 km/s, 6.6 ps, 7.2%; branch 3 at q = (1/3, 0, 0), ×4, 56 cm⁻¹, 5.2 km/s, 2.5 ps, 6.9%; branch 2 at q = (1/3, 0, 0), ×4, 31 cm⁻¹, 3.0 km/s, 7.1 ps, 6.3%; branch 2 at q = (1/3, 0, 1/9), ×8, 41 cm⁻¹, 3.2 km/s, 3.8 ps, 6.1%; branch 1 at q = (1/3, 0, 0), ×4, 30 cm⁻¹, 3.0 km/s, 6.1 ps, 5.7%; branch 1 at q = (1/3, 0, 1/9), ×8, 36 cm⁻¹, 2.9 km/s, 3.9 ps, 5.3%; branch 3 at q = (1/3, 0, 1/9), ×8, 67 cm⁻¹, 4.8 km/s, 1.3 ps, 4.9%; branch 2 at q = (1/3, 1/3, 1/9), ×8, 51 cm⁻¹, 2.9 km/s, 2.9 ps, 3.5%. The modes nearest Γ also stand for the longer waves that the mesh misses, so their shares, and those of the lowest frequencies, depend on the mesh. The four-phonon rates are sampled at random, so the lifetime and share of a mode that is scattered mostly that way can be far off.", "It would be 21% higher without four-phonon scattering, the same with one isotope of each element, and the same by relaxation times. Tunnelling between modes gives 53% of it, or 0.70 W/(m K), which is left out of the shares of the heat above. Our own correction for the longest sound waves, which phono3py's mesh samples poorly, gives 9% of the conductivity. In grains of 100 nm, whose walls scatter every phonon, it is 1.24 W/(m K), or 95% as much. That includes 0.70 W/(m K) of tunnelling, which was calculated again with the walls' scattering added to the modes' widths. Of the heat in those grains, tunnelling aside, half is carried below 56 cm⁻¹ and nine tenths below 266, and the lowest three branches carry 77%. With tunnelling, the conductivity within such a grain is 1.16 W/(m K) along a, 1.16 along b and 1.39 along c. Tunnelling isn't calculated again for the mean values without four-phonon scattering and with one isotope of each element, but is held at 0.70 W/(m K).", "By the fitted force constants, the lowest optical mode at Γ is 90 cm⁻¹, with 64% of its kinetic energy on Na (48% on Na2 and 16% on Na1) and 26% on Tm; and the lowest mode of the waves that double the cell, at q = (1/2, 1/2, 0), is 51 cm⁻¹, moving the atoms mostly along c, with 67% of its kinetic energy on Tm and 19% on O. A mode can be low because its atoms are heavy, so these shares needn't show which atom is held most loosely.", "At 600 K its phonons are strongly damped. Heat then also shifts their frequencies, which is left out, and can change the value by a third or more. The 4f levels of Tm, which scatter phonons and hold heat in a real crystal, are left out.", "A separate calculation of its harmonic spectrum, by frozen waves, found no imaginary mode at its own wavevectors."]}, "run_times": {"this_property": ["Drawing of randomly displaced supercells: 5 s on 4 vCPUs (Intel Xeon).", "Our DFT code, r²SCAN single point, 74 runs: from 13 s (90 atoms, 6 k-points) to 46 s (150 atoms, 2×2×2 k-mesh) on 16 vCPUs, summing to 28 min.", "Our DFT code, r²SCAN DFPT permittivity and Born charges with their ground state (30 atoms, 24 k-points): 1.7 min on 16 vCPUs (AMD EPYC).", "phono3py and FourPhonon, phonon Boltzmann transport with three-phonon scattering and randomly sampled four-phonon processes, after a fit of force constants to given forces (30 atoms, 162 three-phonon q-points): 7.7 min on 16 vCPUs (AMD EPYC).", "Together these used 9.9 vCPU-hours."]}}